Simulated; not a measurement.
{"formula": "Sr4CuTi3O12", "space_group": "Im-3m", "property": "orbital make-up of the electronic states", "method": {"name": "r²SCAN, with Löwdin's projections of the states", "program": "our DFT code", "known_error": "In our tests on 61 crystals, our DFT code and VASP agreed within 0.05 eV on a centre and 1 point on a share nine times in ten, but another choice of orbitals often changes a share by 10 to 60% of itself, and typically moves a centre by 0.1 eV, or by 0.3 for an early metal's d and 0.7 for a metal's p."}, "notes": ["Our DFT code projects the states on free atoms' orbitals, made orthogonal by Löwdin's method, and our own script averages over energy, so counts and shares are approximate.", "A shell's centre is the mean energy of the middle 80% of its filled states, over all its element's atoms, and its marks are the means around their 10% and 90% points. Its count includes its share of the bonds, so a formally empty shell has one too.", "What a shell has below the lowest energy that is counted, as in the 2s bands of N, O and F, is left out, so its count can be short.", "Energies are from the Fermi level, and states are counted down to −12 eV. A shell may have gaps between its marks, so its centre is a mean and needn't be a level. Weight in a distant band can pull a mark far out, and the centre too.", "Densities of states are of both spins, and are converged to about 5%, except beside narrow peaks and in dips. Those at the Fermi level are averaged over about 0.1 eV, so beside a steep edge they take in its tail.", "The rest of the states lies in shells that aren't named, such as most elements' outer s, or in no orbital, as between the atoms. Most metals' empty p shells aren't projected on, so their neighbours' counts and shares take in part of that weight.", "The empty d shell of Sr is projected on for the shares, and not for the counts.", "The d shell of Sr is wide enough to take in part of the neighbours' states, so its weight at the Fermi level can be too high.", "The remaining notes are on the crystal's structure and ground state.", "Without a U, r²SCAN can turn an insulating oxide or halide with moments into a metal.", "r²SCAN can give a metal moments that are too large, or that the real one lacks, and can choose the wrong order."], "caution": "The crystal's structure or ground state is in some doubt; see the notes after the results.", "structure": {"cell": {"a": 7.778}, "sites": [["Sr", "8c", 0.25, 0.25, 0.25], ["Cu", "2a", 0, 0, 0], ["Ti", "6b", 0, 0.5, 0.5], ["O", "12d", 0.25, 0, 0.5], ["O", "12e", 0.2504, 0, 0]], "relaxed_in": "r²SCAN", "starting_structure": "a calculated one from the Alexandria database"}, "values": {"filled_shells": {"Cu 3d": {"electrons_per_atom": 8.8, "centre_eV": -4.08, "lower_mark_eV": -5.5, "upper_mark_eV": -1.4}, "Ti 3d": {"electrons_per_atom": 2.0, "centre_eV": -3.31, "lower_mark_eV": -4.5, "upper_mark_eV": -1.5}, "O 2p": {"electrons_per_atom": 5.0, "centre_eV": -2.22, "lower_mark_eV": -4.3, "upper_mark_eV": -0.5}}, "states_at_the_fermi_level_per_eV_per_atom": 0.29, "mean_states_per_eV_per_atom_in_ranges_from_the_fermi_level": {"−1.5 to 0 eV": 0.9, "−0.3 to 0 eV": 0.49, "0 to 0.3 eV": 0.14, "0 to 1.5 eV": 0.1}, "shares_at_the_fermi_level_percent": {"O 2p": 91, "Cu 3d": 5, "Sr 4d": 1, "Ti 3d": 1, "the rest": 2}, "states_at_the_fermi_level_per_eV_per_atom_of_its_element": {"Sr 4d": 0.015, "Cu 3d": 0.3, "Ti 3d": 0.016, "O 2p": 0.44}}, "ground_state": {"method": "r²SCAN", "program": "our DFT code", "energy_above_hull_meV_per_atom": 56, "magnetic_order": "ferromagnetic", "kind_of_order_is_decided_in_this_method": false}, "notes_on_the_results": {"notes": ["Within 1.5 eV of the Fermi level the density of states, per eV and atom and averaged over about 0.1 eV, is highest (1.21) at −1.30 eV. It stays above half of that from −1.68 to −0.33 eV, which reaches beyond those 1.5 eV. Within 1.5 eV of the Fermi level it is lowest (0.052) at the upper end of that range.", "The remaining notes are on the crystal's structure and ground state.", "The magnetic order is undecided, since the lowest states are too close to rank with confidence.", "The ground state's Fermi level lies about 1.5 eV below a gap of about 1.4 eV, with 3 holes between them for every 20 atoms."]}, "run_times": {"this_property": ["Our DFT code, r²SCAN single point with density of states, 4 runs (20 atoms, 12×12×12 k-mesh for the density of states, spin-polarised): from 37 s (7×7×7 k-mesh) to 59 s (10×10×10 k-mesh) on 16 vCPUs, summing to 3.1 min.", "Of these, the runs added for the analysis of the shells (methods run: r²SCAN) used 27 vCPU-minutes.", "Of these, the runs added for the analysis of the Fermi level (methods run: r²SCAN) used 23 vCPU-minutes.", "A calculation may also rest on runs that weren't added for it."]}}